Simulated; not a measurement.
{"formula": "MnCoAs2", "space_group": "P-3m1", "property": "magnetic ground state among collinear orders", "method": {"name": "r²SCAN", "program": "dft", "known_error": "On metals of V to Ni other than oxides and halides in our tests, it told rightly whether a magnet has a net moment or is an antiferromagnet in 82 of 96, made strong magnets' net moments 14% too large on average, and gave moments to 13 of 22 that have no magnetic order. Its competing phases and elements may have used any of our builds. Put on one zero, their energies agreed within 0.13 meV per atom in nine of ten, but about one magnetic run in fifty ended in another state."}, "notes": ["The moments are spins alone, and a site's is that within a sphere whose radius is about 0.4 of its atom's shortest bond.", "The polarisation is averaged over about 0.1 eV.", "Moments that are too large can reverse the polarisation's sign, as they do in iron.", "r²SCAN puts the magnetic metals Cr, Fe and Co too low in energy beside many of their compounds, so one that has been made can seem unstable, most of all where that element is among its competing phases.", "In our tests r²SCAN made most magnetic metals' net moments too large, a few by over half. A weak moment can be several times too large, and even a large one may not be real."], "caution": "Some of these results are doubtful; see the notes after them.", "values": {"magnetic_order": "ferromagnetic", "kind_of_order_is_decided_in_this_method": true, "net_moment_μB_per_formula_unit": 4.28, "magnetisation_T": 0.81, "site_moments_μB": {"Mn": 3.74, "Co": 0.81, "As": -0.12}, "spin_polarisation_at_fermi_level_percent": 52, "list_of_orders": [{"order": "parallel spins", "energy_meV_per_magnetic_atom": 0}, {"order": "spins opposed in none of the Mn–Mn pairs at 3.70 Å and all at 5.20 Å", "energy_meV_per_magnetic_atom": 55}, {"order": "spins opposed in 1/3 of the Mn–Mn pairs at 3.70 Å and none at 5.20 Å", "energy_meV_per_magnetic_atom": 58}, {"order": "spins opposed in 1/3 of the Mn–Mn pairs at 3.70 Å and all at 5.20 Å", "energy_meV_per_magnetic_atom": 65}]}, "structure": {"cell": {"a": 3.702, "c": 5.206}, "sites": [["Mn", "1a", 0, 0, 0], ["Co", "1b", 0, 0, 0.5], ["As", "2d", "1/3", "2/3", 0.2851]], "relaxed_in": "r²SCAN", "starting_structure": "a calculated one from the Open Quantum Materials Database"}, "ground_state": {"method": "r²SCAN", "program": "dft", "energy_above_hull_meV_per_atom": 3}, "notes_on_the_results": {"notes": ["By their coarse meshes of k-points, the list's energies can be several meV off.", "The crystal's relaxation moved far from the starting structure.", "The crystal's relaxation began in space group P2_1/m with 8 atoms in the primitive cell, and ended within 0.03 Å of the higher symmetry of space group P-3m1.", "This is the lowest state found from 23 collinear starts. The list's distances and energies, per Mn or Co atom, are from rougher runs with fewer k-points, on the structure relaxed from parallel spins. With the two compared states relaxed and with the full k-points, the best other state lies 52 meV per Mn or Co atom higher. The list leaves out further states, from +82 up."]}}